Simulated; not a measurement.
{"formula": "Cs2Ni3S4", "space_group": "Fmmm", "property": "Bader charges", "method": {"name": "r²SCAN, with Bader's analysis of the density", "program": "our DFT code", "known_error": "In our tests on over 100 crystals, our DFT code's and VASP's mean charges of an element differed by 0.01 e in the median, and by about 0.3 e at most, in perchlorates, where our DFT code's match a calculation with all the electrons."}, "notes": ["A Bader charge is not an oxidation state: in a salt it's usually smaller, and in an alloy it also counts how the atoms share the space.", "Our own script averages the atoms' charges, and gives any maximum of the density on a bond between two like atoms of a non-metal or metalloid to those atoms.", "The remaining notes are on the crystal's structure and ground state.", "The gap in r²SCAN is typically 20 to 30% too narrow, by our tests."], "values": {"mean_charges_e": {"Cs": 0.8, "Ni": 0.49, "S": -0.77}, "mean_basin_volumes_Å3": {"Cs": 36.4, "Ni": 13.8, "S": 26.4}}, "structure": {"cell": {"a": 5.916, "b": 10.046, "c": 14.872}, "sites": [["Cs", "8i", 0, 0, 0.337], ["Ni", "4a", 0, 0, 0], ["Ni", "8e", 0.25, 0.25, 0], ["S", "16m", 0, 0.1676, 0.0953]], "relaxed_in": "r²SCAN", "starting_structure": "a calculated one from the Materials Project"}, "ground_state": {"method": "r²SCAN", "program": "our DFT code", "energy_above_hull_meV_per_atom": 0, "magnetic_order": "none"}, "run_times": {"this_property": ["Our DFT code, r²SCAN single point with Bader charges (9 atoms, 192 k-points): 23 s on 4 vCPUs (AMD EPYC)."]}}